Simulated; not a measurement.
{"property": "adsorption energy", "adsorbate": "W(CO)6", "adsorbate_name": "hexacarbonyltungsten", "adsorbate_formula": "C6O6W", "surface": "bare monoclinic HfO₂(-111)", "series": ["Adsorption of the metal carbonyls on bare monoclinic HfO₂(-111), changing the metal", "Adsorption of compounds of W on bare monoclinic HfO₂(-111), changing the ligands", "Adsorption of W(CO)6 on bare oxides, changing the oxide", "Adsorption of W(CO)6 on monoclinic HfO₂(-111), changing how the surface is ended"], "definition": "The energy of the slab with one adsorbate, less those of the relaxed clean slab and the free adsorbate, so that a negative one means binding. It has no zero-point, thermal or spin–orbit term.", "method": "Plane-wave PAW DFT, with a dipole correction and Gaussian smearing of 0.01 eV, extrapolated to none. r²SCAN+rVV10 relaxed the slabs at a cutoff of 570 eV with the Γ point. rev-vdW-DF2, RPBE-D3, HSE06-D3 and ωB97M-V are self-consistent single points on those structures, at 510 eV (570 for ωB97M-V). D3 is the dftd3 library's, with zero damping for RPBE and Becke–Johnson damping for HSE06. The free adsorbate is in a box, at Γ, relaxed from a conformer that the learned potential OrbMol chose. The DFT code's cutoffs are the middle of a smooth edge, and its single points have its search for lower electronic states. The slab's runs have no spin, and that with the adsorbate was tested for a magnetic state.", "slab": "The slab was cut from the bulk crystal, with 3 trilayers, of which the lowest is held. Its back is bare and relaxed. Its cell has 72 O and 36 Hf, and one adsorbate on one side, which is 0.76 per nm².", "search": "The learned potential PET-MAD with D3 and another learned potential proposed poses from 240 starts and 64 further moves. DFT took a few steps in 10 trials, and went on to relax 3. The search was for the whole molecule, and didn't look for its reactions, whose products may lie much lower. Starts were put in contact, so a barrier may lie between the gas and a structure here.", "known_errors": "Against 25 measured energies of small molecules on bare MgO, TiO₂ and ZnO, r²SCAN+rVV10 passed our check. It missed them by 0.12 eV on average (20% of their mean), always binding too strongly, and changes between like cases by 0.08 eV (23%). The other methods' errors in the energies were 9% in rev-vdW-DF2, 17% in RPBE-D3, 24% in HSE06-D3 and 19% in ωB97M-V. None of those adsorbates had W, so this case counts as unchecked. In 76 adsorptions of molecules on silicon and, less often, its oxide and nitride, mostly weak ones, the mean differences from our values corrected to CCSD(T) were 8% (0.05 eV) for r²SCAN+rVV10, 10% for rev-vdW-DF2, 12% for ωB97M-V, 15% for RPBE-D3 and 17% for HSE06-D3. In 70 random cases, two searches that were at least as thorough as this one differed by over 0.05 eV in five (by up to 1.2 eV, or about 50%), and in a sixth only one of them found a minimum with the molecule whole. So a lower structure is missed in a few per cent or more. In 25 cases, 1.3 to 2 times the area moved the energy by 0.02 eV on average (1%), and 0.19 at most. In 27 cases on nine crystalline faces, a slab half as thick again moved it by 0.01 eV on average (1%) and 0.08 at most, but on rutile TiO₂(110) the thickness moved it by up to 0.3 eV (12%).", "adsorption_energy_eV": {"r²SCAN+rVV10": -1.52, "rev-vdW-DF2": -1.02, "RPBE-D3": -0.53, "HSE06-D3": -1.61, "ωB97M-V": -1.4}, "agreement": "The 5 functionals agree on the sign. They span 1.08 eV, or 71% of r²SCAN+rVV10's value.", "log10_of_the_desorption_rate_per_s": {"about": "Only an estimate, which takes the binding energy for the barrier. Its prefactor of 1e16 per second is assumed, and could be off by two or three powers of ten. Each 0.1 eV of error in the energy is about another, and r²SCAN+rVV10 mostly binds too strongly, so the true rate is probably higher, and may lie outside the range. A reaction may come first.", "150 °C": {"r²SCAN+rVV10": -2, "range_over_the_functionals": [-3, 10]}, "300 °C": {"r²SCAN+rVV10": 3, "range_over_the_functionals": [2, 11]}}, "in_r²SCAN+rVV10": {"geometry": {"about": "A bond here is a distance within 0.4 Å of the sum of two covalent radii, or 0.3 Å with H.", "binding": "3 of its O are each bonded to 1 Hf of the surface; 1 of its C is bonded to 1 O of the surface.", "bonds_to_the_surface": {"adsorbate O (which had bonds to 1 C) to surface Hf (which had bonds to 6 O)": {"ang": [2.17, 2.37, 2.41], "bond_index_ICOBI": [0.47, 0.26, 0.23]}, "adsorbate C (which had bonds to 1 O and 1 W) to surface O (which had bonds to 2 Hf)": {"ang": [1.33], "bond_index_ICOBI": [1.16]}}, "height_of_its_lowest_O_over_the_outermost_O_ang": 0.88, "its_most_changed_bonds_free_and_adsorbed_ang": {"W–C": [[2.048, 2.198], [2.048, 1.956], [2.048, 1.981], [2.048, 2.097]], "C–O": [[1.142, 1.273], [1.142, 1.18], [1.142, 1.171], [1.142, 1.137]]}, "angles_free_and_adsorbed_deg": {"at its bonded C": [[179.9], [126.5]]}, "largest_move_in_the_slab_but_for_H_ang": {"Hf": 0.21}, "shortest_distance_to_its_periodic_images_ang": 7.08}, "parts_of_the_energy_eV": {"straining_the_slab": 1.67, "straining_the_adsorbate": 2.27, "joining_the_two_in_those_shapes": -5.46}, "rVV10's_term_within_the_whole_eV": -0.66, "bader_charges_e": {"net_on_the_adsorbate's_atoms": -0.2, "at_its_closest_bonds_before_and_after": {"adsorbate C (which had bonds to 1 O and 1 W)": [0.9, 1.23], "surface O (which had bonds to 2 Hf)": [-1.25, -1.31], "adsorbate O (which had bonds to 1 C)": [-1.17, -1.25], "surface Hf (which had bonds to 6 O)": [2.69, 2.73]}}, "dipole_of_the_free_adsorbate_debye": 0.0, "shift_of_the_vacuum_level_on_adsorption_eV": 0.35, "other_relaxed_structures": [{"binding": "1 of its O is bonded to 2 Hf of the surface; 1 of its C is bonded to 1 O of the surface; 1 of its O is bonded to 1 Hf of the surface; 1 of its C is bonded to 1 Hf of the surface. Within the slab 2 Hf–O bonds opened and 1 Hf–O bond formed.", "closest_bonds": ["adsorbate O (which had bonds to 1 C) to surface Hf (which had bonds to 7 O), 2.17 Å", "adsorbate C (which had bonds to 1 O and 1 W) to surface O (which had bonds to 2 Hf), 1.26 Å"], "energy_from_the_same_zero_eV": -1.42}], "structure": {"about": "In Å, from the slab's nearest atom, with z along the outward normal.", "cell_ang": [[11.87, 0.0, 0.0], [-4.945, 11.033, 0.0], [0.0, 0.0, 30.0]], "adsorbate": ["W 0.00 -1.39 2.79", "C 1.73 -0.28 2.78", "O 2.68 0.34 2.60", "C 0.81 -2.70 1.59", "O 1.11 -3.57 0.84", "C -0.60 -0.01 1.19", "O -1.62 0.76 1.19", "C 0.41 -2.57 4.41", "O 0.61 -3.23 5.32", "C -1.15 -0.17 4.05", "O -1.81 0.45 4.73", "C -1.53 -2.36 1.99", "O -2.24 -2.92 1.24"], "nearest_atoms_of_the_slab": ["O 0.00 0.00 0.00", "Hf -1.81 0.99 -0.96", "Hf 0.85 -4.24 -1.42", "Hf -2.32 -3.02 -1.17", "O 2.84 -4.70 -0.76", "O -3.52 -4.62 -0.56", "O -0.31 -2.41 -1.29", "O -2.88 -0.94 -0.70", "O -2.85 2.83 -0.56", "O -0.40 2.54 -1.00", "O -1.07 -4.77 -1.01", "O 2.06 -2.68 -2.21", "Hf 1.00 -0.88 -1.65", "O 2.77 -0.91 -0.54", "Hf 3.96 -2.80 -0.96", "O -0.73 0.13 -2.50", "O -4.34 -2.58 -1.99", "O 1.24 -6.22 -2.00"]}}, "orbital_levels_from_the_vacuum_eV": {"about": "A thin slab's edges differ from a thick crystal's, and may be those of either face. An empty level within 1.2 eV of the vacuum is left out.", "r²SCAN+rVV10": {"clean_slab_over_the_whole_zone": {"highest_filled": -6.84, "lowest_empty": -2.36}, "free_adsorbate": {"highest_filled": -6.6, "lowest_empty": -2.74}, "clean_slab_on_the_mesh": {"highest_filled": -6.86, "lowest_empty": -2.3}, "with_the_adsorbate_on_the_mesh": {"highest_filled": -6.2, "lowest_empty": -3.23, "shares_of_those_on_the_adsorbate": [0.96, 0.93]}}, "HSE06": {"clean_slab_over_the_whole_zone": {"highest_filled": -7.52, "lowest_empty": -1.91}, "free_adsorbate": {"highest_filled": -6.92, "lowest_empty": -2.38}, "with_the_adsorbate_on_the_mesh": {"highest_filled": -6.51, "lowest_empty": -2.85, "shares_of_those_on_the_adsorbate": [0.97, 0.94]}}}, "runs_below": "They are those on the slab with its adsorbate, and any that ran out of memory. The references' had like inputs, and are left out with their warnings. The first steps were stopped after six on purpose, which the DFT code can call a failure.", "run_times": ["relaxations with a learned potential, and not DFT (121 atoms): 38 s on one shared H100.", "search for poses with the learned potential PET-MAD-S 1.6.0 and D3 (121 atoms): 1,414 s on 16 vCPUs (AMD EPYC).", "r²SCAN+rVV10 first steps from several poses in the DFT code, 3 runs (121 atoms): 377 to 609 s each on 8 vCPUs (AMD EPYC).", "r²SCAN+rVV10 relaxation, 3 runs (121 atoms): 152 to 577 s each on 8 vCPUs (AMD EPYC).", "r²SCAN+rVV10 single point, 2 runs (121 atoms): 383 to 967 s each on 8 vCPUs (AMD EPYC, Intel Xeon).", "rev-vdW-DF2 and RPBE single points (121 atoms): 80 s on 8 vCPUs (AMD EPYC).", "HSE06 single point (121 atoms): 18 s on one H200.", "ωB97M-V single point (121 atoms): 40 s on one H200."]}